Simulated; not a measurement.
{"formula": "Ti12PdAl3", "space_group": "P4/mmm", "property": "a calculation that gave no result", "of": {"calculation": "the spins' linear response", "settings": {"transition": "Néel", "functional": "r2SCAN"}}, "method": {"name": "the spins' linear response, for the crystal as relaxed in r²SCAN", "program": "dft"}, "caution": "The crystal's structure or ground state is in some doubt; see the notes after the results.", "structure": {"cell": {"a": 4.027, "c": 16.27}, "sites": [["Ti", "1a", 0, 0, 0], ["Ti", "1b", 0, 0, 0.5], ["Ti", "2g", 0, 0, 0.2483], ["Ti", "4i", 0, 0.5, 0.1262], ["Ti", "4i", 0, 0.5, 0.3755], ["Pd", "1c", 0.5, 0.5, 0], ["Al", "1d", 0.5, 0.5, 0.5], ["Al", "2h", 0.5, 0.5, 0.2492]], "relaxed_in": "r²SCAN", "starting_structure": "a calculated one from the Alexandria database"}, "ground_state": {"method": "r²SCAN", "program": "dft", "energy_above_hull_meV_per_atom": 52, "magnetic_order": "antiferromagnetic", "kind_of_order_is_decided_in_this_method": false}, "notes_on_the_results": {"notes": ["The calculation in r²SCAN gave no ordering temperature. The response couldn't be completed, as happens where a moment dies on the finer mesh or the state is unstable, so there are no values.", "The remaining notes are on the crystal's structure and ground state.", "The magnetic order is undecided, since the lowest states are too close to rank with confidence. DFT often gives a metal weak moments that the real one lacks, so this one's may not be real."]}, "run_times": {"this_calculation": ["r²SCAN single point (16 atoms, 64 k-points, spin-polarised, light settings): 40 s on 4 vCPUs (Intel Xeon).", "r²SCAN single point with exchange couplings, stopped by an error (16 atoms, 432 k-points, spin-polarised): 19 min on 16 vCPUs (Intel Xeon).", "Together these used 5.2 vCPU-hours."]}}